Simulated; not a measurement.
{"formula": "Hg3CdS4", "space_group": "Pmn2_1", "property": "Bader charges", "method": {"name": "r²SCAN+rVV10, with Bader's analysis of the density", "program": "our DFT code", "known_error": "In our tests on over 100 crystals, our DFT code's and VASP's mean charges of an element differed by 0.01 e in the median, and by about 0.3 e at most, in perchlorates, where our DFT code's match a calculation with all the electrons."}, "notes": ["A Bader charge is not an oxidation state: in a salt it's usually smaller, and in an alloy it also counts how the atoms share the space.", "Our own script averages the atoms' charges, and gives any maximum of the density on a bond between two like atoms of a non-metal or metalloid to those atoms.", "The values leave out spin–orbit coupling.", "The remaining notes are on the crystal's structure and ground state.", "The ground state's two gaps alone don't show whether spin–orbit coupling has inverted the bands."], "caution": "The crystal's structure or ground state is in some doubt; see the notes after the results.", "values": {"mean_charges_e": {"Hg": 0.6, "Cd": 0.94, "S": -0.68}, "mean_basin_volumes_Å3": {"Hg": 25.1, "Cd": 20.6, "S": 26.9}}, "structure": {"cell": {"a": 8.323, "b": 7.209, "c": 6.791}, "sites": [["Hg", "2a", 0, 0.1672, 0], ["Hg", "4b", 0.2497, 0.3333, 0.4999], ["Cd", "2a", 0, 0.8327, 0.4997], ["S", "2a", 0, 0.1641, 0.6231], ["S", "2a", 0, 0.8332, 0.1262], ["S", "4b", 0.2486, 0.6673, 0.6229]], "relaxed_in": "r²SCAN+rVV10", "starting_structure": "a calculated one from the Alexandria database"}, "ground_state": {"method": "r²SCAN+rVV10", "program": "our DFT code", "energy_above_hull_meV_per_atom": 36, "magnetic_order": "none"}, "notes_on_the_results": {"notes": ["The remaining notes are on the crystal's structure and ground state.", "In r²SCAN+rVV10, a gap as narrow as this crystal's is often half the real one, or less."]}, "run_times": {"this_property": ["Our DFT code, r²SCAN+rVV10 single point with Bader charges (16 atoms, 96 k-points): 19 s on 16 vCPUs (AMD EPYC)."]}}